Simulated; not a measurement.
{"formula": "La4Sn2O", "space_group": "P2_1/m", "property": "relaxed structure and formation energy", "method": {"name": "r²SCAN", "program": "dft", "known_error": "On alloys and other crystals with few anions or none in our tests, it missed measured formation enthalpies by 0.05 eV per atom and volumes by 1.5% on average. Its competing phases and elements may have used any of our builds. Put on one zero, their energies agreed within 0.13 meV per atom in nine of ten, but about one magnetic run in fifty ended in another state."}, "notes": ["The values with spin–orbit coupling rest on a further run, with no atom moved and the spins started along c. All the others leave it out.", "The hull is built from a list of measured and predicted phases of these elements, in the same method. Most of those were relaxed by a learned potential and then loosely by DFT, which in a few left the potential's cell as it was.", "The states at the Fermi level are averaged over about 0.1 eV.", "A label such as La1 counts that element's sites, in the structure's order.", "The formation energy is relative to double hcp La, grey Sn and O₂ molecules.", "r²SCAN can give a metal moments that are too large, or that the real one lacks, and can choose the wrong order."], "caution": "Some of these results are doubtful; see the notes after them.", "values": {"formation_energy_eV_per_atom": -1.475, "energy_above_hull_meV_per_atom": 46, "cohesive_energy_eV_per_atom": 5.06, "band_gap_eV": 0.0, "states_at_fermi_level_per_eV_per_atom": 0.38, "unenhanced_sommerfeld_coefficient_mJ_per_K2_per_mol_of_atoms": 0.89, "density_g_per_cm3": 6.28, "volume_Å3_per_atom": 30.54, "magnetic_order": "ferromagnetic", "kind_of_order_is_decided_in_this_method": false, "net_moment_μB_per_formula_unit": 1.89, "formation_energy_with_spin_orbit_eV_per_atom": -1.478, "band_gap_with_spin_orbit_eV": 0.0, "states_at_fermi_level_with_spin_orbit_per_eV_per_atom": 0.38, "dimensions_of_bonding": 3, "is_polar": false, "nearest_neighbours_Å": {"La–O": 2.33, "La–Sn": 3.21}, "neighbours": {"La1": "1 O at 2.43 Å, 5 Sn at 3.32 to 3.62 Å and 5 La (2 at 3.82, 2 at 4.01 and 1 at 4.04 Å)", "La2": "1 O at 2.33 Å, 4 Sn (1 at 3.21, 1 at 3.42 and 2 at 3.54 Å) and 7 La at 3.82 to 4.04 Å", "La3": "1 O at 2.33 Å, 7 La (1 at 3.27 and 6 at 3.72 to 4.01 Å) and 5 Sn (4 at 3.42 to 3.59 and 1 at 4.12 Å)", "Sn1": "10 La (8 at 3.40 to 3.59 and 2 at 4.12 Å) [1 more La at 4.70 Å]", "Sn2": "9 La at 3.21 to 3.62 Å", "O": "4 La (3 at 2.33 and 1 at 2.43 Å) [OLa₄ tetrahedron, angles 106 to 116°]"}, "lowest_mixture_of_other_formulas": [{"formula": "La5Sn3O", "space_group": "I4/mcm", "share_of_atoms": 0.643, "formation_energy_eV_per_atom": -1.433, "structure_is_by_analogy": true}, {"formula": "La3SnO", "space_group": "Pm-3m", "share_of_atoms": 0.357, "formation_energy_eV_per_atom": -1.679, "structure_is_from": "Alexandria"}], "energy_above_that_mixture_meV_per_atom": 46}, "structure": {"cell": {"a": 6.634, "b": 6.995, "c": 9.689, "beta": 107.99}, "sites": [["La", "2e", 0.1915, 0.25, 0.0412], ["La", "2e", 0.7389, 0.25, 0.6507], ["La", "4f", 0.2621, 0.516, 0.7147], ["Sn", "2e", 0.2444, 0.25, 0.4013], ["Sn", "2e", 0.6683, 0.25, 0.9636], ["O", "2e", 0.0999, 0.25, 0.7786]], "relaxed_in": "r²SCAN", "before_relaxation": {"source": "a calculated one from the Alexandria database", "space_group": "P2_1/m", "cell": {"a": 6.675, "b": 6.975, "c": 9.703, "beta": 108.92}, "sites": [["La", "2e", 0.1895, 0.25, 0.0426], ["La", "2e", 0.7258, 0.25, 0.6554], ["La", "4f", 0.2478, 0.514, 0.7117], ["Sn", "2e", 0.2426, 0.25, 0.4016], ["Sn", "2e", 0.6603, 0.25, 0.9673], ["O", "2e", 0.0904, 0.25, 0.7798]]}}, "notes_on_the_results": {"notes": ["DFT reaches this structure both by itself and after a learned potential has taken the relaxation's first steps. No distortion of lower symmetry was looked for, except any that an order of spins or orbitals brings, so the crystal may be unstable against one.", "A rougher run with slight opposed spins ended close enough in energy to parallel spins that those may not be the lowest, so the kind of order isn't decided.", "Another structure of this formula, one from Alexandria in space group I4/mmm, lies 11 meV per atom below the crystal. That structure has a formation energy of −1.486 eV per atom and 30.1 Å³ per atom, and is listed with 7 atoms in its primitive cell. On its own mesh of k-points, that structure's gap is zero in r²SCAN (a full calculation may find another magnetic order)."]}, "run_times": {"relaxation_and_ground_state": ["The learned potential PET-MAD, first guess at the structure, which DFT may not use (14 atoms): 15 s on 4 vCPUs (Intel Xeon).", "r²SCAN single point, 2 runs (14 atoms, 24 k-points, spin-polarised): 43 to 66 s each on 4 vCPUs (AMD EPYC).", "r²SCAN single point, 11 runs: from 9 s (14 atoms, 120 k-points, light settings) to 76 s (14 atoms, 120 k-points, spin-polarised, light settings) on 16 vCPUs (AMD EPYC), summing to 6.3 min.", "r²SCAN relaxation, 3 runs (14 atoms): from 31 s (36 k-points, spin-polarised, 5 steps) to 81 s (96 k-points, spin-polarised, 8 steps) on 16 vCPUs (AMD EPYC), summing to 2.5 min.", "r²SCAN single point with band energies, 3 runs (14 atoms, 216 k-points, spin-polarised): from 48 s (bands at 180 k-points) to 58 s (bands at 39 k-points) on 16 vCPUs (AMD EPYC), summing to 2.6 min.", "r²SCAN single point with density of states (14 atoms, 54 k-points, 432-point k-mesh for the density of states, spin-polarised): 35 s on 16 vCPUs (AMD EPYC).", "r²SCAN+SOC single point with density of states (14 atoms, 54 k-points, 432-point k-mesh for the density of states): 2.5 min on 16 vCPUs (AMD EPYC).", "Together these used 4.0 vCPU-hours."]}}